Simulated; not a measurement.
{"formula": "TiFe3Co4", "space_group": "Pmmm", "property": "magnetic ground state among collinear orders", "method": {"name": "r²SCAN", "program": "dft", "known_error": "On metals of V to Ni other than oxides and halides in our tests, it told rightly whether a magnet has a net moment or is an antiferromagnet in 82 of 96, made strong magnets' net moments 14% too large on average, and gave moments to 13 of 22 that have no magnetic order. Its competing phases and elements may have used any of our builds. Put on one zero, their energies agreed within 0.13 meV per atom in nine of ten, but about one magnetic run in fifty ended in another state."}, "notes": ["The moments are spins alone, and a site's is that within a sphere whose radius is about 0.4 of its atom's shortest bond.", "A label such as Fe1 counts that element's sites, in the structure's order.", "The polarisation is averaged over about 0.1 eV.", "Moments that are too large can reverse the polarisation's sign, as they do in iron.", "r²SCAN puts the magnetic metals Cr, Fe and Co too low in energy beside many of their compounds, so one that has been made can seem unstable, most of all where that element is among its competing phases.", "In our tests r²SCAN made most magnetic metals' net moments too large, a few by over half. A weak moment can be several times too large, and even a large one may not be real."], "caution": "Some of these results are doubtful; see the notes after them.", "structure": {"cell": {"a": 2.888, "b": 4.049, "c": 8.126}, "sites": [["Ti", "1a", 0, 0, 0], ["Fe", "1c", 0, 0, 0.5], ["Fe", "2r", 0, 0.5, 0.2535], ["Co", "1f", 0.5, 0.5, 0], ["Co", "1h", 0.5, 0.5, 0.5], ["Co", "2s", 0.5, 0, 0.2568]], "relaxed_in": "r²SCAN", "starting_structure": "a calculated one from the Alexandria database"}, "values": {"magnetic_order": "ferromagnetic", "kind_of_order_is_decided_in_this_method": true, "net_moment_μB_per_formula_unit": 15.28, "magnetisation_T": 1.87, "site_moments_μB": {"Ti": -0.31, "Fe1": 3.13, "Fe2": 3.1, "Co1": 1.6, "Co2": 1.98, "Co3": 1.82}, "spin_polarisation_at_fermi_level_percent": 4, "list_of_orders": [{"order": "parallel spins", "energy_meV_per_magnetic_atom": 0}, {"order": "spins opposed in none of the Co3–Fe1 pairs at 2.45 Å, none of the Co2–Fe2 pairs at 2.47 Å, none of the Co2–Fe1 pairs at 2.49 Å and half of the Co1–Fe2 pairs at 2.51 Å", "energy_meV_per_magnetic_atom": 70}, {"order": "spins opposed in none of the Co3–Fe1 pairs at 2.45 Å, none of the Co2–Fe2 pairs at 2.47 Å, half of the Co2–Fe1 pairs at 2.49 Å and none of the Co1–Fe2 pairs at 2.51 Å", "energy_meV_per_magnetic_atom": 215}, {"order": "spins opposed in all of the Co3–Fe1 pairs at 2.45 Å, none of the Co2–Fe2 pairs at 2.47 Å, all of the Co2–Fe1 pairs at 2.49 Å and none of the Co1–Fe2 pairs at 2.51 Å", "energy_meV_per_magnetic_atom": 277}]}, "ground_state": {"method": "r²SCAN", "program": "dft", "energy_above_hull_meV_per_atom": 25}, "notes_on_the_results": {"notes": ["By their coarse meshes of k-points, the list's energies can be several meV off.", "The opposed moments on Ti are too small to count in the order's name, and over 0.5 μB they would make it ferrimagnetic.", "This is the lowest state found from 41 collinear starts. The list's distances and energies, per Fe or Co atom, are from rougher runs with fewer k-points, on the structure relaxed from parallel spins. With the two compared states relaxed and with the full k-points, the best other state lies 66 meV per Fe or Co atom higher. The list leaves out further states, from +216 up."]}}